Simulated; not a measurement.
{"material": "amorphous Ta₀.₆Nb₀.₄O₂.₅ on 4H-SiC", "family": "amorphous insulators on GaN and silicon carbide", "design": {"channel": "4H-SiC", "host": "Ta", "guest": "Nb", "share": 0.4, "nitrogen": 0}, "what": "one periodic stack of amorphous Ta₀.₆Nb₀.₄O₂.₅ and 4H-SiC(0001), with two interfaces", "formula": "Nb10Ta16C120H24O77Si120", "method": "Quenched from the melt with the learned potential PET-MAD, and partly relaxed in r²SCAN with the channel's inner planes held. The barriers use this stack's line-up, HSE06 edges for the channel, and dielectric-dependent PBE0 edges for the vibrating glass. The channel is two mirrored halves, whose backs are capped with hydrogen and face each other across a gap.", "check_against_measurements": {"summary": "Barriers for holes were compared with 18 photoemission values from three groups, mostly of simple oxides on GaN. A change of insulator within one group's values was 0.63 eV off, against 1.03 eV for predicting no change, but among the metal oxides alone it was hardly better than predicting no change. Barriers for electrons failed the same check (1.6 eV off, no better than no change), and oxynitrides, the interface's own dipole and the other properties are unchecked.", "properties": {"barrier for holes": {"bar": "missed, with an error in a change of 0.63 eV, where 0.5 was allowed and predicting no change gives 1.03", "least_change_taken_as_resolved": "0.65 eV"}}, "failed": {"barrier for electrons": "an error in a change of 1.63 eV, against a bar of 0.50 and 1.60 for predicting no change"}}, "known_limit": "Against 12 measured cases on GaN and SiC, ten of this method's conduction edges were within about 0.8 eV, as often high as low. MgO's was about 3 eV too low, and that of an oxide of Al and Ti 1.5 eV too high. So a change in the barrier for electrons between insulators was no better than predicting none.", "caveats": ["By our own rule, a cell is partly crystallised if its cations' strongest Bragg peak is over half a perfect crystal's. Glassy ones have 0.15 to 0.4 of it, and some lie between.", "The hybrid's gaps of these glasses can miss those of real films by about 2 eV either way. Silica's is 9.9 eV against a measured 8.9 (Afanas'ev and Stesmans, 2000), and MgO's barriers on GaN are 2.3 eV for holes and 0.1 for electrons, against a measured 1.2 and 2.8 (Supardan and colleagues, 2019)."], "quench_ps": 13.8, "partly_crystallised": false, "strongest_bragg_peak_of_the_cations": 0.294, "barriers_ev": {"electrons": 0.161, "holes": 2.128}, "r2scan_gap_at_one_k_point_ev": 2.307, "largest_force_left_ev_angstrom": 0.141, "structure_from_learned_potential": {"lattice_angstrom": [[9.228, 5.328, 0.0], [-9.228, 5.328, 0.0], [0.0, 0.0, 45.68]], "sites_fractional": [["Si", 0.9971, 0.4998, 0.5997], ["Si", 0.1684, 0.835, 0.6014], ["Si", 0.0003, 0.0021, 0.5998], ["Si", 0.1669, 0.3344, 0.6005], ["Si", 0.3329, 0.6716, 0.6015], ["Si", 0.3304, 0.1689, 0.6006], ["Si", 0.5011, 0.503, 0.6006], ["Si", 0.667, 0.8383, 0.5989], ["Si", 0.4991, 0.0, 0.5996], ["Si", 0.6671, 0.3367, 0.5993], ["Si", 0.8294, 0.6672, 0.6006], ["Si", 0.834, 0.1692, 0.5991], ["C", 0.1652, 0.6677, 0.5869], ["C", 0.333, 0.0022, 0.5869], ["C", 0.1655, 0.1683, 0.5857], ["C", 0.3331, 0.5031, 0.5878], ["C", 0.4986, 0.8344, 0.5856], ["C", 0.4987, 0.3347, 0.5867], ["C", 0.6656, 0.6697, 0.5861], ["C", 0.8354, 0.0032, 0.5857], ["C", 0.6658, 0.1678, 0.5861], ["C", 0.8327, 0.5029, 0.5856], ["C", 0.0, 0.834, 0.5878], ["C", 0.001, 0.3348, 0.5862], ["Si", 0.1664, 0.667, 0.5453], ["Si", 0.3332, 0.0003, 0.5452], ["Si", 0.1663, 0.167, 0.5448], ["Si", 0.3333, 0.5008, 0.5456], ["Si", 0.4994, 0.8331, 0.5447], ["Si", 0.4995, 0.3334, 0.5451], ["Si", 0.6663, 0.667, 0.5449], ["Si", 0.834, 0.0007, 0.5446], ["Si", 0.6662, 0.1666, 0.5448], ["Si", 0.8333, 0.5008, 0.5447], ["Si", 0.0001, 0.8332, 0.5455], ["Si", 0.0004, 0.3334, 0.5449], ["C", 0.1667, 0.5, 0.5311], ["C", 0.3333, 0.8333, 0.5311], ["C", 0.1667, 1.0, 0.5311], ["C", 0.3333, 0.3333, 0.5311], ["C", 0.5, 0.6667, 0.5311], ["C", 0.5, 0.1667, 0.5311], ["C", 0.6667, 0.5, 0.5311], ["C", 0.8333, 0.8333, 0.5311], ["C", 0.6667, 1.0, 0.5311], ["C", 0.8333, 0.3333, 0.5311], ["C", 0.0, 0.6667, 0.5311], ["C", 0.0, 0.1667, 0.5311], ["Si", 0.1667, 0.5, 0.4897], ["Si", 0.3333, 0.8333, 0.4897], ["Si", 0.1667, 1.0, 0.4897], ["Si", 0.3333, 0.3333, 0.4897], ["Si", 0.5, 0.6667, 0.4897], ["Si", 0.5, 0.1667, 0.4897], ["Si", 0.6667, 0.5, 0.4897], ["Si", 0.8333, 0.8333, 0.4897], ["Si", 0.6667, 1.0, 0.4897], ["Si", 0.8333, 0.3333, 0.4897], ["Si", 0.0, 0.6667, 0.4897], ["Si", 0.0, 0.1667, 0.4897], ["C", 0.1667, 0.6667, 0.4759], ["C", 0.3333, 0.0, 0.4759], ["C", 0.1667, 0.1667, 0.4759], ["C", 0.3333, 0.5, 0.4759], ["C", 0.5, 0.8333, 0.4759], ["C", 0.5, 0.3333, 0.4759], ["C", 0.6667, 0.6667, 0.4759], ["C", 0.8333, 0.0, 0.4759], ["C", 0.6667, 0.1667, 0.4759], ["C", 0.8333, 0.5, 0.4759], ["C", 0.0, 0.8333, 0.4759], ["C", 0.0, 0.3333, 0.4759], ["Si", 0.1667, 0.6667, 0.4345], ["Si", 0.3333, 0.0, 0.4345], ["Si", 0.1667, 0.1667, 0.4345], ["Si", 0.3333, 0.5, 0.4345], ["Si", 0.5, 0.8333, 0.4345], ["Si", 0.5, 0.3333, 0.4345], ["Si", 0.6667, 0.6667, 0.4345], ["Si", 0.8333, 0.0, 0.4345], ["Si", 0.6667, 0.1667, 0.4345], ["Si", 0.8333, 0.5, 0.4345], ["Si", 0.0, 0.8333, 0.4345], ["Si", 0.0, 0.3333, 0.4345], ["C", 1.0, 0.5, 0.4209], ["C", 0.1667, 0.8333, 0.4209], ["C", 0.0, 0.0, 0.4209], ["C", 0.1667, 0.3333, 0.4209], ["C", 0.3333, 0.6667, 0.4209], ["C", 0.3333, 0.1667, 0.4209], ["C", 0.5, 0.5, 0.4209], ["C", 0.6667, 0.8333, 0.4209], ["C", 0.5, 1.0, 0.4209], ["C", 0.6667, 0.3333, 0.4209], ["C", 0.8333, 0.6667, 0.4209], ["C", 0.8333, 0.1667, 0.4209], ["Si", 1.0, 0.5, 0.3794], ["Si", 0.1667, 0.8333, 0.3794], ["Si", 0.0, 0.0, 0.3794], ["Si", 0.1667, 0.3333, 0.3794], ["Si", 0.3333, 0.6667, 0.3794], ["Si", 0.3333, 0.1667, 0.3794], ["Si", 0.5, 0.5, 0.3794], ["Si", 0.6667, 0.8333, 0.3794], ["Si", 0.5, 1.0, 0.3794], ["Si", 0.6667, 0.3333, 0.3794], ["Si", 0.8333, 0.6667, 0.3794], ["Si", 0.8333, 0.1667, 0.3794], ["C", 0.1667, 0.6667, 0.3656], ["C", 0.3333, 0.0, 0.3656], ["C", 0.1667, 0.1667, 0.3656], ["C", 0.3333, 0.5, 0.3656], ["C", 0.5, 0.8333, 0.3656], ["C", 0.5, 0.3333, 0.3656], ["C", 0.6667, 0.6667, 0.3656], ["C", 0.8333, 0.0, 0.3656], ["C", 0.6667, 0.1667, 0.3656], ["C", 0.8333, 0.5, 0.3656], ["C", 0.0, 0.8333, 0.3656], ["C", 0.0, 0.3333, 0.3656], ["H", 0.1667, 0.6667, 0.3422], ["H", 0.3333, 0.0, 0.3422], ["H", 0.1667, 0.1667, 0.3422], ["H", 0.3333, 0.5, 0.3422], ["H", 0.5, 0.8333, 0.3422], ["H", 0.5, 0.3333, 0.3422], ["H", 0.6667, 0.6667, 0.3422], ["H", 0.8333, 0.0, 0.3422], ["H", 0.6667, 0.1667, 0.3422], ["H", 0.8333, 0.5, 0.3422], ["H", 0.0, 0.8333, 0.3422], ["H", 0.0, 0.3333, 0.3422], ["Si", 0.9975, 0.4989, 0.9988], ["Si", 0.1698, 0.8391, 0.9992], ["Si", 0.997, 0.008, 0.9987], ["Si", 0.167, 0.3381, 0.0003], ["Si", 0.3321, 0.6653, 0.9982], ["Si", 0.3326, 0.1697, 0.0021], ["Si", 0.4988, 0.5017, 0.9995], ["Si", 0.6661, 0.8419, 0.9995], ["Si", 0.4983, 0.0046, 0.0014], ["Si", 0.6683, 0.3329, 0.999], ["Si", 0.8327, 0.6696, 0.9971], ["Si", 0.8364, 0.1719, 0.0026], ["C", 0.1654, 0.6677, 0.0119], ["C", 0.3322, 0.0026, 0.0154], ["C", 0.1647, 0.17, 0.0137], ["C", 0.3344, 0.5022, 0.0141], ["C", 0.4969, 0.8344, 0.0129], ["C", 0.5031, 0.3374, 0.0132], ["C", 0.6668, 0.6713, 0.0115], ["C", 0.8319, 0.0026, 0.0148], ["C", 0.6672, 0.1687, 0.0146], ["C", 0.833, 0.5037, 0.0125], ["C", 0.999, 0.8375, 0.0113], ["C", 0.0022, 0.3382, 0.0147], ["Si", 0.1664, 0.6666, 0.0542], ["Si", 0.3328, 0.0, 0.0558], ["Si", 0.1658, 0.1669, 0.0551], ["Si", 0.3336, 0.5004, 0.0551], ["Si", 0.4992, 0.8331, 0.0547], ["Si", 0.501, 0.3344, 0.0549], ["Si", 0.6669, 0.6676, 0.0542], ["Si", 0.8331, 0.0, 0.0555], ["Si", 0.6666, 0.1671, 0.0555], ["Si", 0.8334, 0.5011, 0.0544], ["Si", 0.9996, 0.834, 0.054], ["Si", 0.0008, 0.3347, 0.0555], ["C", 0.1667, 0.5, 0.0688], ["C", 0.3333, 0.8333, 0.0688], ["C", 0.1667, 1.0, 0.0688], ["C", 0.3333, 0.3333, 0.0688], ["C", 0.5, 0.6667, 0.0688], ["C", 0.5, 0.1667, 0.0688], ["C", 0.6667, 0.5, 0.0688], ["C", 0.8333, 0.8333, 0.0688], ["C", 0.6667, 1.0, 0.0688], ["C", 0.8333, 0.3333, 0.0688], ["C", 0.0, 0.6667, 0.0688], ["C", 0.0, 0.1667, 0.0688], ["Si", 0.1667, 0.5, 0.1102], ["Si", 0.3333, 0.8333, 0.1102], ["Si", 0.1667, 1.0, 0.1102], ["Si", 0.3333, 0.3333, 0.1102], ["Si", 0.5, 0.6667, 0.1102], ["Si", 0.5, 0.1667, 0.1102], ["Si", 0.6667, 0.5, 0.1102], ["Si", 0.8333, 0.8333, 0.1102], ["Si", 0.6667, 1.0, 0.1102], ["Si", 0.8333, 0.3333, 0.1102], ["Si", 0.0, 0.6667, 0.1102], ["Si", 0.0, 0.1667, 0.1102], ["C", 0.1667, 0.6667, 0.124], ["C", 0.3333, 0.0, 0.124], ["C", 0.1667, 0.1667, 0.124], ["C", 0.3333, 0.5, 0.124], ["C", 0.5, 0.8333, 0.124], ["C", 0.5, 0.3333, 0.124], ["C", 0.6667, 0.6667, 0.124], ["C", 0.8333, 0.0, 0.124], ["C", 0.6667, 0.1667, 0.124], ["C", 0.8333, 0.5, 0.124], ["C", 0.0, 0.8333, 0.124], ["C", 0.0, 0.3333, 0.124], ["Si", 0.1667, 0.6667, 0.1654], ["Si", 0.3333, 0.0, 0.1654], ["Si", 0.1667, 0.1667, 0.1654], ["Si", 0.3333, 0.5, 0.1654], ["Si", 0.5, 0.8333, 0.1654], ["Si", 0.5, 0.3333, 0.1654], ["Si", 0.6667, 0.6667, 0.1654], ["Si", 0.8333, 0.0, 0.1654], ["Si", 0.6667, 0.1667, 0.1654], ["Si", 0.8333, 0.5, 0.1654], ["Si", 0.0, 0.8333, 0.1654], ["Si", 0.0, 0.3333, 0.1654], ["C", 1.0, 0.5, 0.179], ["C", 0.1667, 0.8333, 0.179], ["C", 0.0, 0.0, 0.179], ["C", 0.1667, 0.3333, 0.179], ["C", 0.3333, 0.6667, 0.179], ["C", 0.3333, 0.1667, 0.179], ["C", 0.5, 0.5, 0.179], ["C", 0.6667, 0.8333, 0.179], ["C", 0.5, 1.0, 0.179], ["C", 0.6667, 0.3333, 0.179], ["C", 0.8333, 0.6667, 0.179], ["C", 0.8333, 0.1667, 0.179], ["Si", 1.0, 0.5, 0.2205], ["Si", 0.1667, 0.8333, 0.2205], ["Si", 0.0, 0.0, 0.2205], ["Si", 0.1667, 0.3333, 0.2205], ["Si", 0.3333, 0.6667, 0.2205], ["Si", 0.3333, 0.1667, 0.2205], ["Si", 0.5, 0.5, 0.2205], ["Si", 0.6667, 0.8333, 0.2205], ["Si", 0.5, 1.0, 0.2205], ["Si", 0.6667, 0.3333, 0.2205], ["Si", 0.8333, 0.6667, 0.2205], ["Si", 0.8333, 0.1667, 0.2205], ["C", 0.1667, 0.6667, 0.2343], ["C", 0.3333, 0.0, 0.2343], ["C", 0.1667, 0.1667, 0.2343], ["C", 0.3333, 0.5, 0.2343], ["C", 0.5, 0.8333, 0.2343], ["C", 0.5, 0.3333, 0.2343], ["C", 0.6667, 0.6667, 0.2343], ["C", 0.8333, 0.0, 0.2343], ["C", 0.6667, 0.1667, 0.2343], ["C", 0.8333, 0.5, 0.2343], ["C", 0.0, 0.8333, 0.2343], ["C", 0.0, 0.3333, 0.2343], ["H", 0.1667, 0.6667, 0.2577], ["H", 0.3333, 0.0, 0.2577], ["H", 0.1667, 0.1667, 0.2577], ["H", 0.3333, 0.5, 0.2577], ["H", 0.5, 0.8333, 0.2577], ["H", 0.5, 0.3333, 0.2577], ["H", 0.6667, 0.6667, 0.2577], ["H", 0.8333, 0.0, 0.2577], ["H", 0.6667, 0.1667, 0.2577], ["H", 0.8333, 0.5, 0.2577], ["H", 0.0, 0.8333, 0.2577], ["H", 0.0, 0.3333, 0.2577], ["O", 0.8073, 0.505, 0.6824], ["O", 0.576, 0.9361, 0.7432], ["Ta", 0.0135, 0.2191, 0.7946], ["O", 0.2921, 0.3285, 0.9128], ["O", 0.3835, 0.3103, 0.7366], ["O", 0.996, 0.1657, 0.8345], ["Nb", 0.9206, 0.512, 0.7865], ["O", 0.6588, 0.6507, 0.8383], ["O", 0.4318, 0.4059, 0.8631], ["O", 0.4659, 0.6345, 0.7343], ["Ta", 0.8294, 0.3636, 0.6634], ["O", 0.8239, 0.17, 0.6352], ["O", 0.0769, 0.6445, 0.8137], ["O", 0.8498, 0.1828, 0.9668], ["Nb", 0.3462, 0.0278, 0.9422], ["Nb", 0.6615, 0.5484, 0.6657], ["O", 0.3093, 0.169, 0.636], ["O", 0.0102, 0.3907, 0.7921], ["O", 0.8189, 0.622, 0.7829], ["O", 0.3329, 0.6948, 0.6367], ["O", 0.828, 0.1843, 0.7323], ["Ta", 0.1024, 0.5372, 0.7181], ["O", 0.6835, 0.321, 0.9638], ["Ta", 0.3582, 0.443, 0.7567], ["O", 0.6926, 0.179, 0.6795], ["O", 0.6812, 0.3486, 0.6348], ["Nb", 0.3549, 0.2324, 0.884], ["O", 0.8043, 0.4744, 0.9155], ["O", 0.4425, 0.1903, 0.9147], ["O", 0.5228, 0.3313, 0.8089], ["Ta", 0.3867, 0.7933, 0.8869], ["O", 0.3334, 0.6438, 0.9628], ["O", 0.1903, 0.8423, 0.6373], ["O", 0.6752, 0.8753, 0.9635], ["O", 0.3817, 0.6108, 0.9056], ["O", 0.2361, 0.1277, 0.693], ["O", 0.3451, 0.8315, 0.8491], ["O", 0.6493, 0.6717, 0.6901], ["O", 0.677, 0.868, 0.634], ["O", 0.5149, 0.5088, 0.6362], ["Ta", 0.3275, 0.8376, 0.6646], ["O", 0.9788, 0.472, 0.963], ["O", 0.7743, 0.97, 0.6903], ["O", 0.1758, 0.3532, 0.9644], ["O", 0.5077, 0.8475, 0.6833], ["O", 0.5723, 0.8146, 0.8763], ["Ta", 0.0261, 0.9613, 0.8942], ["O", 0.7643, 0.3388, 0.7707], ["O", 0.1765, 0.6522, 0.8839], ["O", 0.7771, 0.4431, 0.8243], ["O", 0.2125, 0.7008, 0.695], ["O", 0.8112, 0.113, 0.7862], ["O", 0.7574, 0.207, 0.8537], ["Ta", 0.9183, 0.0821, 0.725], ["Ta", 0.1878, 0.6232, 0.8437], ["O", 0.3906, 0.9264, 0.912], ["O", 0.3812, 0.0071, 0.6865], ["O", 0.8253, 0.6663, 0.9606], ["Nb", 0.429, 0.1905, 0.7065], ["O", 0.7922, 0.8805, 0.7375], ["O", 0.533, 0.164, 0.7372], ["Nb", 0.8351, 0.3325, 0.9365], ["O", 0.524, 0.5494, 0.7816], ["Nb", 0.818, 0.0166, 0.9383], ["O", 0.3337, 0.1672, 0.9667], ["O", 0.2301, 0.3473, 0.7874], ["O", 0.9653, 0.3491, 0.9054], ["O", 0.8094, 0.661, 0.636], ["O", 0.9504, 0.7554, 0.8888], ["O", 0.9835, 0.4016, 0.6917], ["Ta", 0.6531, 0.5324, 0.8068], ["O", 0.0381, 0.1297, 0.7581], ["O", 0.1996, 0.4553, 0.7351], ["O", 0.1669, 0.3216, 0.6367], ["O", 0.1561, 0.0001, 0.9221], ["O", 0.1929, 0.8603, 0.9639], ["O", 0.009, 0.0118, 0.6364], ["O", 0.9754, 0.0287, 0.9638], ["Ta", 0.8043, 0.6506, 0.9185], ["O", 0.4869, 0.4983, 0.9629], ["O", 0.3553, 0.596, 0.8444], ["O", 0.9793, 0.48, 0.635], ["Nb", 0.6067, 0.8081, 0.7196], ["O", 0.481, 0.1836, 0.8585], ["O", 0.5304, 0.3508, 0.6841], ["Ta", 0.6154, 0.2381, 0.8292], ["Nb", 0.9332, 0.2449, 0.8687], ["O", 0.9523, 0.0979, 0.8956], ["O", 0.0318, 0.1738, 0.6907], ["Ta", 0.3328, 0.4819, 0.9395], ["O", 0.8345, 0.8599, 0.9187], ["O", 0.4996, 0.9886, 0.6359], ["O", 0.0568, 0.4212, 0.851], ["O", 0.488, 0.0175, 0.966], ["O", 0.5623, 0.0968, 0.8], ["O", 0.176, 0.0827, 0.867], ["O", 0.6279, 0.5928, 0.9012], ["Nb", 0.6629, 0.1293, 0.7624], ["Ta", 0.1495, 0.1627, 0.6598], ["O", 0.7355, 0.1199, 0.921], ["Ta", 0.5172, 0.6149, 0.8678], ["Ta", 0.6746, 0.0056, 0.6614], ["O", 0.0151, 0.5831, 0.7482]]}, "structure_after_r2scan": {"lattice_angstrom": [[9.228, 5.328, 0.0], [-9.228, 5.328, 0.0], [0.0, 0.0, 45.68]], "sites_fractional": [["Si", 0.9975, 0.4979, 0.5996], ["Si", 0.1683, 0.8327, 0.6012], ["Si", 0.0004, 0.0002, 0.5996], ["Si", 0.167, 0.3327, 0.6003], ["Si", 0.3334, 0.669, 0.601], ["Si", 0.3311, 0.1671, 0.6003], ["Si", 0.501, 0.5007, 0.6003], ["Si", 0.6674, 0.8363, 0.5986], ["Si", 0.4993, 0.9978, 0.5995], ["Si", 0.6671, 0.3351, 0.5992], ["Si", 0.8299, 0.6654, 0.6004], ["Si", 0.834, 0.1674, 0.599], ["C", 0.1653, 0.6658, 0.5868], ["C", 0.3333, 0.0004, 0.587], ["C", 0.1658, 0.1667, 0.5856], ["C", 0.3333, 0.5011, 0.5877], ["C", 0.499, 0.8327, 0.5855], ["C", 0.4991, 0.3329, 0.5866], ["C", 0.6659, 0.6681, 0.5861], ["C", 0.8357, 0.0017, 0.5857], ["C", 0.6658, 0.1663, 0.5863], ["C", 0.8331, 0.5013, 0.5857], ["C", 0.0003, 0.8324, 0.5878], ["C", 0.0012, 0.3331, 0.5863], ["Si", 0.1663, 0.6665, 0.5453], ["Si", 0.3333, 1.0, 0.5452], ["Si", 0.1663, 0.1667, 0.5447], ["Si", 0.3333, 0.5003, 0.5454], ["Si", 0.4994, 0.8328, 0.5447], ["Si", 0.4996, 0.3331, 0.545], ["Si", 0.6663, 0.6666, 0.5449], ["Si", 0.8342, 0.0006, 0.5446], ["Si", 0.6662, 0.1664, 0.5448], ["Si", 0.8333, 0.5005, 0.5448], ["Si", 0.0002, 0.8328, 0.5454], ["Si", 0.0004, 0.3331, 0.5448], ["C", 0.1667, 0.5, 0.5311], ["C", 0.3333, 0.8333, 0.5311], ["C", 0.1667, 1.0, 0.5311], ["C", 0.3333, 0.3333, 0.5311], ["C", 0.5, 0.6667, 0.5311], ["C", 0.5, 0.1667, 0.5311], ["C", 0.6667, 0.5, 0.5311], ["C", 0.8333, 0.8333, 0.5311], ["C", 0.6667, 1.0, 0.5311], ["C", 0.8333, 0.3333, 0.5311], ["C", 0.0, 0.6667, 0.5311], ["C", 0.0, 0.1667, 0.5311], ["Si", 0.1667, 0.5, 0.4897], ["Si", 0.3333, 0.8333, 0.4897], ["Si", 0.1667, 1.0, 0.4897], ["Si", 0.3333, 0.3333, 0.4897], ["Si", 0.5, 0.6667, 0.4897], ["Si", 0.5, 0.1667, 0.4897], ["Si", 0.6667, 0.5, 0.4897], ["Si", 0.8333, 0.8333, 0.4897], ["Si", 0.6667, 1.0, 0.4897], ["Si", 0.8333, 0.3333, 0.4897], ["Si", 0.0, 0.6667, 0.4897], ["Si", 0.0, 0.1667, 0.4897], ["C", 0.1667, 0.6667, 0.4759], ["C", 0.3333, 0.0, 0.4759], ["C", 0.1667, 0.1667, 0.4759], ["C", 0.3333, 0.5, 0.4759], ["C", 0.5, 0.8333, 0.4759], ["C", 0.5, 0.3333, 0.4759], ["C", 0.6667, 0.6667, 0.4759], ["C", 0.8333, 0.0, 0.4759], ["C", 0.6667, 0.1667, 0.4759], ["C", 0.8333, 0.5, 0.4759], ["C", 0.0, 0.8333, 0.4759], ["C", 0.0, 0.3333, 0.4759], ["Si", 0.1667, 0.6667, 0.4345], ["Si", 0.3333, 0.0, 0.4345], ["Si", 0.1667, 0.1667, 0.4345], ["Si", 0.3333, 0.5, 0.4345], ["Si", 0.5, 0.8333, 0.4345], ["Si", 0.5, 0.3333, 0.4345], ["Si", 0.6667, 0.6667, 0.4345], ["Si", 0.8333, 0.0, 0.4345], ["Si", 0.6667, 0.1667, 0.4345], ["Si", 0.8333, 0.5, 0.4345], ["Si", 0.0, 0.8333, 0.4345], ["Si", 0.0, 0.3333, 0.4345], ["C", 1.0, 0.5, 0.4209], ["C", 0.1667, 0.8333, 0.4209], ["C", 0.0, 0.0, 0.4209], ["C", 0.1667, 0.3333, 0.4209], ["C", 0.3333, 0.6667, 0.4209], ["C", 0.3333, 0.1667, 0.4209], ["C", 0.5, 0.5, 0.4209], ["C", 0.6667, 0.8333, 0.4209], ["C", 0.5, 1.0, 0.4209], ["C", 0.6667, 0.3333, 0.4209], ["C", 0.8333, 0.6667, 0.4209], ["C", 0.8333, 0.1667, 0.4209], ["Si", 1.0, 0.5, 0.3794], ["Si", 0.1667, 0.8333, 0.3794], ["Si", 0.0, 0.0, 0.3794], ["Si", 0.1667, 0.3333, 0.3794], ["Si", 0.3333, 0.6667, 0.3794], ["Si", 0.3333, 0.1667, 0.3794], ["Si", 0.5, 0.5, 0.3794], ["Si", 0.6667, 0.8333, 0.3794], ["Si", 0.5, 1.0, 0.3794], ["Si", 0.6667, 0.3333, 0.3794], ["Si", 0.8333, 0.6667, 0.3794], ["Si", 0.8333, 0.1667, 0.3794], ["C", 0.1667, 0.6667, 0.3656], ["C", 0.3333, 0.0, 0.3656], ["C", 0.1667, 0.1667, 0.3656], ["C", 0.3333, 0.5, 0.3656], ["C", 0.5, 0.8333, 0.3656], ["C", 0.5, 0.3333, 0.3656], ["C", 0.6667, 0.6667, 0.3656], ["C", 0.8333, 0.0, 0.3656], ["C", 0.6667, 0.1667, 0.3656], ["C", 0.8333, 0.5, 0.3656], ["C", 0.0, 0.8333, 0.3656], ["C", 0.0, 0.3333, 0.3656], ["H", 0.1667, 0.6667, 0.3422], ["H", 0.3333, 0.0, 0.3422], ["H", 0.1667, 0.1667, 0.3422], ["H", 0.3333, 0.5, 0.3422], ["H", 0.5, 0.8333, 0.3422], ["H", 0.5, 0.3333, 0.3422], ["H", 0.6667, 0.6667, 0.3422], ["H", 0.8333, 0.0, 0.3422], ["H", 0.6667, 0.1667, 0.3422], ["H", 0.8333, 0.5, 0.3422], ["H", 0.0, 0.8333, 0.3422], ["H", 0.0, 0.3333, 0.3422], ["Si", 0.9975, 0.4961, 0.999], ["Si", 0.1695, 0.8367, 0.9991], ["Si", 0.9973, 0.0047, 0.9991], ["Si", 0.1668, 0.3346, 0.0009], ["Si", 0.3325, 0.6619, 0.9981], ["Si", 0.3331, 0.1669, 0.002], ["Si", 0.4992, 0.4987, 1.0], ["Si", 0.6663, 0.8382, 0.9998], ["Si", 0.4992, 0.0014, 0.0018], ["Si", 0.6683, 0.3298, 0.9993], ["Si", 0.8327, 0.6664, 0.9975], ["Si", 0.8367, 0.1688, 0.0026], ["C", 0.1658, 0.6655, 0.0115], ["C", 0.3326, 0.0001, 0.0154], ["C", 0.1653, 0.1672, 0.0137], ["C", 0.3344, 0.4995, 0.0143], ["C", 0.4972, 0.8315, 0.0129], ["C", 0.5031, 0.3345, 0.0133], ["C", 0.6669, 0.6685, 0.0118], ["C", 0.8321, 0.9999, 0.0149], ["C", 0.6677, 0.1661, 0.0147], ["C", 0.8331, 0.5009, 0.0126], ["C", 0.9992, 0.8348, 0.0114], ["C", 0.0022, 0.3357, 0.0148], ["Si", 0.1664, 0.6662, 0.0541], ["Si", 0.3328, 0.9996, 0.0557], ["Si", 0.1659, 0.1664, 0.0551], ["Si", 0.3335, 0.5, 0.0552], ["Si", 0.4991, 0.8324, 0.0548], ["Si", 0.501, 0.3338, 0.0549], ["Si", 0.6669, 0.667, 0.0543], ["Si", 0.833, 0.9996, 0.0555], ["Si", 0.6667, 0.1666, 0.0555], ["Si", 0.8333, 0.5003, 0.0544], ["Si", 0.9997, 0.8335, 0.0541], ["Si", 0.0008, 0.3342, 0.0556], ["C", 0.1667, 0.5, 0.0688], ["C", 0.3333, 0.8333, 0.0688], ["C", 0.1667, 1.0, 0.0688], ["C", 0.3333, 0.3333, 0.0688], ["C", 0.5, 0.6667, 0.0688], ["C", 0.5, 0.1667, 0.0688], ["C", 0.6667, 0.5, 0.0688], ["C", 0.8333, 0.8333, 0.0688], ["C", 0.6667, 1.0, 0.0688], ["C", 0.8333, 0.3333, 0.0688], ["C", 0.0, 0.6667, 0.0688], ["C", 0.0, 0.1667, 0.0688], ["Si", 0.1667, 0.5, 0.1102], ["Si", 0.3333, 0.8333, 0.1102], ["Si", 0.1667, 1.0, 0.1102], ["Si", 0.3333, 0.3333, 0.1102], ["Si", 0.5, 0.6667, 0.1102], ["Si", 0.5, 0.1667, 0.1102], ["Si", 0.6667, 0.5, 0.1102], ["Si", 0.8333, 0.8333, 0.1102], ["Si", 0.6667, 1.0, 0.1102], ["Si", 0.8333, 0.3333, 0.1102], ["Si", 0.0, 0.6667, 0.1102], ["Si", 0.0, 0.1667, 0.1102], ["C", 0.1667, 0.6667, 0.124], ["C", 0.3333, 0.0, 0.124], ["C", 0.1667, 0.1667, 0.124], ["C", 0.3333, 0.5, 0.124], ["C", 0.5, 0.8333, 0.124], ["C", 0.5, 0.3333, 0.124], ["C", 0.6667, 0.6667, 0.124], ["C", 0.8333, 0.0, 0.124], ["C", 0.6667, 0.1667, 0.124], ["C", 0.8333, 0.5, 0.124], ["C", 0.0, 0.8333, 0.124], ["C", 0.0, 0.3333, 0.124], ["Si", 0.1667, 0.6667, 0.1654], ["Si", 0.3333, 0.0, 0.1654], ["Si", 0.1667, 0.1667, 0.1654], ["Si", 0.3333, 0.5, 0.1654], ["Si", 0.5, 0.8333, 0.1654], ["Si", 0.5, 0.3333, 0.1654], ["Si", 0.6667, 0.6667, 0.1654], ["Si", 0.8333, 0.0, 0.1654], ["Si", 0.6667, 0.1667, 0.1654], ["Si", 0.8333, 0.5, 0.1654], ["Si", 0.0, 0.8333, 0.1654], ["Si", 0.0, 0.3333, 0.1654], ["C", 1.0, 0.5, 0.179], ["C", 0.1667, 0.8333, 0.179], ["C", 0.0, 0.0, 0.179], ["C", 0.1667, 0.3333, 0.179], ["C", 0.3333, 0.6667, 0.179], ["C", 0.3333, 0.1667, 0.179], ["C", 0.5, 0.5, 0.179], ["C", 0.6667, 0.8333, 0.179], ["C", 0.5, 1.0, 0.179], ["C", 0.6667, 0.3333, 0.179], ["C", 0.8333, 0.6667, 0.179], ["C", 0.8333, 0.1667, 0.179], ["Si", 1.0, 0.5, 0.2205], ["Si", 0.1667, 0.8333, 0.2205], ["Si", 0.0, 0.0, 0.2205], ["Si", 0.1667, 0.3333, 0.2205], ["Si", 0.3333, 0.6667, 0.2205], ["Si", 0.3333, 0.1667, 0.2205], ["Si", 0.5, 0.5, 0.2205], ["Si", 0.6667, 0.8333, 0.2205], ["Si", 0.5, 1.0, 0.2205], ["Si", 0.6667, 0.3333, 0.2205], ["Si", 0.8333, 0.6667, 0.2205], ["Si", 0.8333, 0.1667, 0.2205], ["C", 0.1667, 0.6667, 0.2343], ["C", 0.3333, 0.0, 0.2343], ["C", 0.1667, 0.1667, 0.2343], ["C", 0.3333, 0.5, 0.2343], ["C", 0.5, 0.8333, 0.2343], ["C", 0.5, 0.3333, 0.2343], ["C", 0.6667, 0.6667, 0.2343], ["C", 0.8333, 0.0, 0.2343], ["C", 0.6667, 0.1667, 0.2343], ["C", 0.8333, 0.5, 0.2343], ["C", 0.0, 0.8333, 0.2343], ["C", 0.0, 0.3333, 0.2343], ["H", 0.1667, 0.6667, 0.2577], ["H", 0.3333, 0.0, 0.2577], ["H", 0.1667, 0.1667, 0.2577], ["H", 0.3333, 0.5, 0.2577], ["H", 0.5, 0.8333, 0.2577], ["H", 0.5, 0.3333, 0.2577], ["H", 0.6667, 0.6667, 0.2577], ["H", 0.8333, 0.0, 0.2577], ["H", 0.6667, 0.1667, 0.2577], ["H", 0.8333, 0.5, 0.2577], ["H", 0.0, 0.8333, 0.2577], ["H", 0.0, 0.3333, 0.2577], ["O", 0.8079, 0.4976, 0.6822], ["O", 0.5739, 0.9205, 0.7432], ["Ta", 0.0073, 0.2003, 0.7946], ["O", 0.2951, 0.3155, 0.9144], ["O", 0.3834, 0.2955, 0.7371], ["O", 0.9867, 0.147, 0.8347], ["Nb", 0.9188, 0.4958, 0.7857], ["O", 0.656, 0.6329, 0.8392], ["O", 0.4292, 0.3898, 0.8653], ["O", 0.4696, 0.6229, 0.7346], ["Ta", 0.8303, 0.3573, 0.6628], ["O", 0.8238, 0.1675, 0.6353], ["O", 0.074, 0.6261, 0.8134], ["O", 0.852, 0.1787, 0.9668], ["Nb", 0.3504, 0.0226, 0.9427], ["Nb", 0.662, 0.5394, 0.6644], ["O", 0.311, 0.1661, 0.6358], ["O", 0.0059, 0.373, 0.7925], ["O", 0.8176, 0.6064, 0.7834], ["O", 0.334, 0.6888, 0.6364], ["O", 0.8256, 0.1689, 0.7324], ["Ta", 0.1049, 0.5264, 0.7172], ["O", 0.683, 0.3151, 0.964], ["Ta", 0.3572, 0.4282, 0.7566], ["O", 0.6917, 0.1732, 0.6796], ["O", 0.6799, 0.346, 0.635], ["Nb", 0.3495, 0.2136, 0.8853], ["O", 0.8025, 0.4658, 0.916], ["O", 0.4523, 0.1803, 0.9146], ["O", 0.5171, 0.3146, 0.8091], ["Ta", 0.3764, 0.7735, 0.8878], ["O", 0.3343, 0.6368, 0.9627], ["O", 0.1886, 0.8366, 0.6373], ["O", 0.6759, 0.8672, 0.9637], ["O", 0.376, 0.5928, 0.9053], ["O", 0.2388, 0.1231, 0.6922], ["O", 0.3375, 0.8127, 0.8497], ["O", 0.6484, 0.662, 0.6892], ["O", 0.6775, 0.8638, 0.6338], ["O", 0.5137, 0.5032, 0.636], ["Ta", 0.3252, 0.8286, 0.6638], ["O", 0.9786, 0.4673, 0.9631], ["O", 0.7743, 0.9631, 0.6897], ["O", 0.1739, 0.3456, 0.9648], ["O", 0.5083, 0.8406, 0.683], ["O", 0.5634, 0.7977, 0.8765], ["Ta", 0.0277, 0.9536, 0.8935], ["O", 0.7637, 0.3237, 0.7708], ["O", 0.1705, 0.628, 0.8837], ["O", 0.7708, 0.424, 0.8244], ["O", 0.2125, 0.6914, 0.6941], ["O", 0.8068, 0.0983, 0.7863], ["O", 0.7501, 0.1902, 0.8539], ["Ta", 0.9177, 0.0686, 0.7244], ["Ta", 0.1859, 0.6044, 0.8432], ["O", 0.3759, 0.9048, 0.9128], ["O", 0.3802, 0.9979, 0.6861], ["O", 0.8261, 0.6605, 0.9612], ["Nb", 0.4289, 0.1814, 0.7057], ["O", 0.7901, 0.8646, 0.7359], ["O", 0.5312, 0.1497, 0.7369], ["Nb", 0.8346, 0.3258, 0.9373], ["O", 0.5221, 0.5323, 0.782], ["Nb", 0.8189, 0.0081, 0.9388], ["O", 0.3361, 0.1625, 0.9666], ["O", 0.2255, 0.3315, 0.7865], ["O", 0.9575, 0.3351, 0.9053], ["O", 0.8105, 0.6577, 0.636], ["O", 0.9562, 0.748, 0.8903], ["O", 0.9813, 0.3901, 0.6916], ["Ta", 0.652, 0.5161, 0.8073], ["O", 0.031, 0.109, 0.7584], ["O", 0.2022, 0.4433, 0.7338], ["O", 0.1665, 0.3192, 0.6367], ["O", 0.168, 0.0087, 0.9202], ["O", 0.1913, 0.8584, 0.9637], ["O", 0.0086, 0.0086, 0.6362], ["O", 0.9765, 0.0237, 0.9641], ["Ta", 0.8055, 0.6431, 0.9191], ["O", 0.488, 0.4922, 0.9633], ["O", 0.3523, 0.5771, 0.8439], ["O", 0.9799, 0.4776, 0.635], ["Nb", 0.6054, 0.7933, 0.7182], ["O", 0.4725, 0.165, 0.8583], ["O", 0.5296, 0.3434, 0.6839], ["Ta", 0.6067, 0.2186, 0.8289], ["Nb", 0.9262, 0.2286, 0.8686], ["O", 0.951, 0.0879, 0.8955], ["O", 0.034, 0.1648, 0.6908], ["Ta", 0.3317, 0.4709, 0.9404], ["O", 0.8386, 0.8535, 0.919], ["O", 0.4997, 0.9842, 0.636], ["O", 0.0516, 0.4032, 0.8509], ["O", 0.4909, 0.012, 0.9661], ["O", 0.5566, 0.0788, 0.7994], ["O", 0.1728, 0.0722, 0.8655], ["O", 0.6289, 0.5873, 0.902], ["Nb", 0.6558, 0.1102, 0.7616], ["Ta", 0.1514, 0.1597, 0.659], ["O", 0.7325, 0.1075, 0.9218], ["Ta", 0.5142, 0.5996, 0.8682], ["Ta", 0.6739, 0.9999, 0.6611], ["O", 0.0166, 0.5674, 0.748]]}, "definitions": "The barrier for holes is the channel's valence edge less the insulator's, and that for electrons is the insulator's conduction edge less the channel's. By our own rule, the glass's valence edge passes over one filled level for every 20 anions, which in oxides usually puts it 0.2 to 0.7 eV under the highest, and with nitrogen can put it further. Its conduction edge passes over up to as many empty levels that are spread over fewer than ten atoms.", "run_times": ["r²SCAN and HSE06 on the channel's crystal (8 atoms): 8 s on 16 vCPUs (Intel Xeon).", "melt, quench and vibrations of the glass with PET-MAD, 6 runs (98 atoms): 1,461 to 2,230 s each on 4 vCPUs (AMD EPYC).", "r²SCAN relaxation of the glass in the DFT code, 6 runs (98 atoms): 199 to 407 s each on 16 vCPUs (AMD EPYC).", "levels of the glass in the DFT code, once with HSE06 and twice with dielectric-dependent PBE0, 6 runs (98 atoms): 219 to 662 s each on 16 vCPUs (AMD EPYC, Intel Xeon).", "melt and quench of the insulator on the channel with PET-MAD, 10 runs (271 atoms): 981 to 1,884 s each on 16 vCPUs (AMD EPYC, Intel Xeon).", "r²SCAN relaxation of the stack in the DFT code, 10 runs (367 atoms): 191 to 363 s each on 16 vCPUs (AMD EPYC)."]}